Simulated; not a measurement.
{"formula": "CdZn7Se8", "space_group": "F-43m", "property": "band gap under pressure", "method": {"name": "r²SCAN, from cells of slightly less and more volume with the shape and atoms relaxed, at 0 K", "program": "dft", "known_error": "In our tests of r²SCAN on nine mostly stiff crystals without moments, the gap's dE/d ln V was on average 1.0 eV from the measured one and its dE/dP 7 meV per GPa, though a soft crystal's error per GPa can be many times that."}, "notes": ["The remaining notes are on the crystal's structure and ground state.", "The gap in r²SCAN is typically 20 to 30% too narrow, by our tests."], "values": {"gap_slope_with_pressure_meV_per_GPa": 60.4, "gap_slope_with_log_volume_eV": -3.8, "least_direct_gap_slope_with_log_volume_eV": null, "hydrostatic_bulk_modulus_GPa": 62.9}, "structure": {"cell": {"a": 11.452}, "sites": [["Cd", "4a", 0, 0, 0], ["Zn", "4b", 0.5, 0.5, 0.5], ["Zn", "24g", 0.0007, 0.25, 0.25], ["Se", "16e", 0.3749, 0.3749, 0.3749], ["Se", "16e", 0.8692, 0.8692, 0.8692]], "relaxed_in": "r²SCAN", "starting_structure": "an ordered model of a disordered alloy, made by putting other elements into a structure from the Materials Project or the Crystallography Open Database and relaxing it with the learned potential PET-OMat"}, "ground_state": {"method": "r²SCAN", "program": "dft", "energy_above_hull_meV_per_atom": 12, "band_gap_eV": 1.68, "magnetic_order": "none"}, "notes_on_the_results": {"notes": ["With 2% less and more volume (steps of 0.02 in ln V), and the shape and atoms relaxed, the pressure changes by +1.31 and −1.20 GPa, which is a bulk modulus of 62.9 GPa.", "The r²SCAN gap changes by +76 meV when squeezed and by −76 meV when stretched, so dE/d ln V is −3.80 eV and dE/dP is 60.4 meV per GPa.", "The least direct gap is given no slope, since the cell folds the bands of a smaller one."]}, "run_times": {"this_property": ["r²SCAN relaxation in a fixed cell, 3 runs (16 atoms, 5×5×5 k-mesh): from 12 s (2 steps) to 17 s (3 steps) on 16 vCPUs (AMD EPYC), summing to 45 s.", "r²SCAN single point with band energies, 3 runs (16 atoms, 3×3×3 k-mesh, bands at 8 k-points): 14 to 15 s each on 4 vCPUs (AMD EPYC), summing to 44 s.", "Together these used 15 vCPU-minutes."]}}